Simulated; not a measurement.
{"formula": "NH4BeF3", "space_group": "P2_1/c", "property": "lattice thermal conductivity", "of": {"temperature_K": 300}, "method": {"name": "the phonons' Boltzmann equation by relaxation times, with three-phonon and isotope scattering, and wave-like tunnelling between branches, on forces from r²SCAN+rVV10", "program": "The DFT code and phono3py 4.13, with our own scripts for the force constants", "known_error": "In our tests near 300 K, some in PBEsol, crystals that were too anharmonic for this method or had imaginary modes came out at 0.3 to 4 times the measured value."}, "notes": ["Hydrogen's zero-point motion is large, and its effect on the force constants is left out. An element's sites are numbered in the order in which the structure lists them.", "Wavevectors q are in the reciprocal axes of the conventional cell.", "The remaining notes are on the crystal's structure and ground state.", "The gap in r²SCAN+rVV10 is typically 20 to 30% too narrow, by our tests."], "caution": "Some of these results are doubtful; see the notes after them.", "values": {"conductivity_W_per_m_K": null}, "structure": {"cell": {"a": 5.699, "b": 4.561, "c": 13.392, "beta": 114.58}, "sites": [["N", "4e", 0.1692, 0.2243, 0.3993], ["H", "4e", 0.0571, 0.0397, 0.3885], ["H", "4e", 0.0606, 0.0874, 0.8867], ["H", "4e", 0.2574, 0.2183, 0.347], ["H", "4e", 0.3141, 0.2279, 0.4782], ["Be", "4e", 0.4162, 0.1569, 0.1787], ["F", "4e", 0.1277, 0.2213, 0.1298], ["F", "4e", 0.4507, 0.738, 0.3934], ["F", "4e", 0.4539, 0.6848, 0.7056]], "relaxed_in": "r²SCAN+rVV10", "starting_structure": "a measured one from the Crystallography Open Database"}, "ground_state": {"method": "r²SCAN+rVV10", "program": "dft", "energy_above_hull_meV_per_atom": 0, "magnetic_order": "none"}, "notes_on_the_results": {"notes": ["The conductivity isn't settled, since the fitted force constants give imaginary phonons, among them one of 23i cm⁻¹ at q = (1/2, 0, 0) (in the Brillouin zone of P2_1/c), with 78% of its kinetic energy on F (35% on F3 and 24% on F2) and 14% on N, so the crystal may be unstable at 0 K in this method, though the error from the fit or the k-points can be as large in a soft mode.", "With the imaginary modes simply left out, phono3py gives 1.6 W/(m K) at 300 K, as a mean over directions, with principal values from 1.4 to 1.7. That is by relaxation times and tunnelling, and without four-phonon scattering. It may be far off, and counts as no value. In our test in DFT, five real crystals with modes of up to 110i cm⁻¹ came out at 0.3 to 1.9 times their measured conductivities.", "Its harmonic spectrum, by frozen waves, leaves it unsettled whether any mode is imaginary. The lowest came out at 15i cm⁻¹ at q = (1/2, 0, 0).", "The remaining notes are on the crystal's structure and ground state.", "Its volume ends 7% smaller than in the measured structure from which it began. The calculation leaves out thermal and zero-point expansion.", "The crystal's relaxation began in space group Pc with 36 atoms in the primitive cell, and ended within 0.03 Å of the higher symmetry of space group P2_1/c."]}, "run_times": {"this_property": ["Drawing of randomly displaced supercells: 5 s on 4 vCPUs (Intel Xeon).", "r²SCAN+rVV10 single point, 74 runs: from 5 s (144 atoms, 2 k-points) to 20 s (180 atoms, 6 k-points) on 16 vCPUs, summing to 12 min.", "r²SCAN DFPT permittivity and Born charges with their ground state (36 atoms, 32 k-points, further k-points of its own for the field's response): 16 s on 16 vCPUs (AMD EPYC).", "phono3py, harmonic phonons, after a fit of force constants to given forces (36 atoms, 147 q-points): 8.7 min on 16 vCPUs (AMD EPYC).", "phono3py, phonon Boltzmann transport by relaxation times with three-phonon scattering, after a fit of force constants to given forces (36 atoms, 147 q-points): 13 min on 16 vCPUs (AMD EPYC).", "Together these used 9.0 vCPU-hours."]}}